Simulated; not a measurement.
{"formula": "BaO", "space_group": "Fm-3m", "property": "the optical frequencies, with the atoms that move in each", "method": {"name": "lattice dynamics at Γ, starting from the crystal as relaxed in B3LYP", "program": "our DFT code", "run_in": "B3LYP", "as_run": ["Our DFT code calculated the vibrations at Γ by perturbation theory in B3LYP, for the relaxed crystal."], "in_general": "The harmonic frequencies at the zone centre of the primitive cell are calculated in the ground state's own method and magnetic order, for a metal or an insulator. They leave out the longitudinal shift, anharmonicity and the rest of the zone, so they can't show that a crystal is stable. Against 15 or more crystals' measurements, r²SCAN's and HSE06's highest frequency was typically 2 or 3% off, more if soft. Our DFT code gives the force constants, or VASP the forces on displaced atoms, from which our own scripts take them. The scripts impose the crystal's symmetry and the acoustic sum rule, and find the modes."}, "notes": ["Our DFT code calculated the vibrations at Γ by perturbation theory in B3LYP, for the relaxed crystal."], "values": {"lowest_optical_vibration_at_Γ_in_cm⁻¹": 99, "highest_vibration_at_Γ_without_the_longitudinal_shift_in_cm⁻¹": 99}, "structure": {"cell": {"a": 5.6}, "sites": [["Ba", "4a", 0, 0, 0], ["O", "4b", 0.5, 0.5, 0.5]], "relaxed_in": "B3LYP", "starting_structure": "a measured one from the Crystallography Open Database"}, "notes_on_the_results": {"notes": ["Optical vibrations at Γ in cm⁻¹: 99 (×3). Its kinetic energy is 90% O and 10% Ba. In a polar crystal these are the transverse frequencies.", "Each element's frequency in cm⁻¹, if one of its atoms moved in every primitive cell, all in step, with the other atoms held, as a root mean square over sites and directions: Ba 32 and O 94. That leaves out the forces between an atom and its own copies, the nearest 4.0 Å away, so an atom that moved alone could be far faster. The root mean square of all the frequencies at Γ, with the three acoustic ones as zero, is 70 cm⁻¹."]}, "run_times": {"this_calculation": ["Our DFT code, B3LYP DFPT Γ-point phonons with their ground state (2 atoms, 7×7×7 k-mesh): 25 s on 16 vCPUs (Intel Xeon)."]}}